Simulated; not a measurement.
{"formula": "WMnCo2", "space_group": "P4/mmm", "property": "magnetocrystalline anisotropy and orbital moments", "method": {"name": "r²SCAN with spin–orbit coupling, in the projected form, by second variation, summed by tetrahedra, without the spins' canting", "program": "dft", "known_error": "On 20 ferromagnetic metals in our tests, given their measured structures and orders, it had the measured easy direction for 16 and the anisotropy constant within a factor of two for 10, but another order can reverse its sign. r²SCAN has no unique form for spins that can tilt. On 60 random magnets with small cells, in the DFT code but with smearing, older PAW data and coarser k-meshes, the spin–orbit part in its multicollinear form, which we trust less, differed from the projected form's by a median of 21%, and had the other sign for 6."}, "notes": ["The anisotropy field is 2K/M, the magnetic hardness is √(K/μ₀M²), and the bound on the energy product is for a coercivity as large as that field.", "With so heavy an element, second variation can be a third off a self-consistent result.", "The anisotropy is for 0 K, and includes the dipolar energy. We haven't tested the orbital moments against measurements.", "The remaining notes are on the crystal's structure and ground state.", "r²SCAN puts the magnetic metals Cr, Fe and Co too low in energy beside many of their compounds, so one that has been made can seem unstable, most of all where that element is among its competing phases.", "r²SCAN can give a metal moments that are too large, or that the real one lacks, and can choose the wrong order."], "caution": "The crystal's structure or ground state is in some doubt; see the notes after the results.", "values": {"anisotropy_constant_MJ_per_m3": 7.61, "anisotropy_energy_meV_per_magnetic_atom": 0.81, "easy_axis": "c", "direction_is_clear_of_the_k_point_error": true, "anisotropy_field_T": 12, "magnetic_hardness_parameter": 2.02, "bound_on_the_energy_product_kJ_per_m3": 466, "spin_magnetisation_T": 1.53, "orbital_moments_μB": {"spins along c": {"W": -0.127, "Mn": 0.021, "Co": 0.083}, "spins along a": {"W": -0.089, "Mn": 0.011, "Co": 0.074}}}, "structure": {"cell": {"a": 4.22, "c": 2.878}, "sites": [["W", "1a", 0, 0, 0], ["Mn", "1c", 0.5, 0.5, 0], ["Co", "2e", 0, 0.5, 0.5]], "relaxed_in": "r²SCAN", "starting_structure": "a calculated one from the Alexandria database"}, "ground_state": {"method": "r²SCAN", "program": "dft", "energy_above_hull_meV_per_atom": 117, "magnetic_order": "ferromagnetic"}, "notes_on_the_results": {"notes": ["Spin–orbit coupling is added to the collinear state by second variation. In r²SCAN the spin moments within atomic spheres are W 0.12, Mn 3.57, Co 1.59 μB. The magnetic atoms are taken to be those of Mn and Co.", "The easy axis is c. Spins at right angles to it, along a, cost 0.81 meV per magnetic atom more, so K = 7.61 MJ/m³, to within about 1.02 from the k-points and how they are summed.", "In meV per magnetic atom, the energy along a less that along c is made of +0.58 from spin–orbit coupling in second variation with smearing, +0.22 from removing the smearing and +0.02 from the dipolar fields between the atoms (without a sample's shape). Half the change in each element's spin–orbit energy is W +0.69, Mn −0.13, Co −0.10. That splits what two elements cause together equally between them, and would add up to the first part if second order were exact.", "Orbital moments are means over a site's atoms, projected on orthogonalised (Löwdin) atomic orbitals, in second variation, and positive where parallel to the atom's spin.", "The dipolar part is summed over the spin density of the run without spin–orbit coupling. It leaves out each atom's field on itself, taking an atom to be all the points that lie nearest to it.", "In its projected form, r²SCAN sees the spin density only along the direction that is being tested, so a tilt of the spins away from that direction has no exchange field. Symmetry lets the spins cant when they lie along some of these directions. The projected form leaves out the energy of that canting, which can exceed the whole anisotropy, and reverse its sign.", "The finest k-mesh has 28,431 points. The directions' energies are summed on it by tetrahedra, which have no smearing but converge more slowly with the k-mesh. The density, the spin and orbital moments and the elements' shares have a Gaussian smearing of 0.1 eV. The PAW data and the cutoff, of 561 eV, are the defaults of the DFT code.", "The remaining notes are on the crystal's structure and ground state.", "The crystal's relaxation moved far from the starting structure."]}, "run_times": {"this_property": ["r²SCAN single point (4 atoms, 1,053 k-points, spin-polarised): 11 s on 4 vCPUs (Intel Xeon).", "NumPy and SciPy, dipolar sum over the spin density: 1 s on 4 vCPUs (Intel Xeon).", "r²SCAN single point with force-theorem magnetic anisotropy, continued from the converged state, 2 runs (4 atoms, 1,053 k-points, spin-polarised): 2.0 min (8,424-point k-mesh for the non-self-consistent bands) and 5.2 min (28,431-point k-mesh for the non-self-consistent bands) on 4 vCPUs (Intel Xeon).", "Together these used 30 vCPU-minutes."]}}